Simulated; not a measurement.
{"formula": "Sn2Ta2O7", "space_group": "Fd-3m", "property": "relaxed structure and ground state", "method": {"name": "MS2", "program": "VASP 6.6.1", "in_general": "The crystal is relaxed with density functional theory in VASP, a plane-wave PAW code, using MS2, a meta-GGA functional, with spin. DFT starts from a learned potential's guess (PET-MAD or PET-OMat) where that lies near the starting structure, and from the starting structure too where the guess goes far. A few collinear magnetic orders are tried wherever a moment survives, and the relaxation keeps the starting symmetry unless such an order lowers it. All this is at 0 K, for perfectly ordered crystals, without zero-point energy, spin–orbit coupling, a Hubbard U or long-range dispersion forces. VASP gives the energies, forces and stresses, and our own optimiser moves the atoms and the cell, with the stress corrected for the finite cutoff. In our tests, runs on one structure settled in states up to 0.17 eV per atom apart, and volumes were up to 8% too small."}, "structure": {"origin_choice": 2, "cell": {"a": 10.608}, "sites": [["Sn", "16c", 0, 0, 0], ["Ta", "16d", 0.5, 0.5, 0.5], ["O", "8a", 0.125, 0.125, 0.125], ["O", "48f", 0.4373, 0.125, 0.125]], "relaxed_in": "MS2", "starting_structure": "a calculated one from the Materials Project", "before_relaxation": {"space_group": "Fd-3m", "origin_choice": 2, "cell": {"a": 10.729}, "sites": [["Sn", "16c", 0, 0, 0], ["Ta", "16d", 0.5, 0.5, 0.5], ["O", "8a", 0.125, 0.125, 0.125], ["O", "48f", 0.438, 0.125, 0.125]]}}, "values": {"volume_Å3_per_atom": 13.56, "density_g_per_cm3": 7.92, "formation_energy_eV_per_atom": -2.204, "band_gap_eV": 1.54, "least_direct_gap_eV": 1.66, "magnetic_order": "none"}, "notes_on_the_results": {"notes": ["Relaxed Sn₂Ta₂O₇: space group Fd-3m, 22 atoms in the primitive cell, 13.56 Å³ per atom, 7.92 g/cm³", "Neighbours: Sn has 8 O (2 at 2.30 and 6 at 2.73 Å, the nearest two 180° apart). Ta has 6 O at 1.99 Å [TaO₆ octahedron]. O1 has 4 Sn at 2.30 Å. O2 has 2 Ta at 1.99 Å (141° apart) and 2 Sn at 2.73 Å. The shortest Sn–Sn distance is 3.75 Å, Sn–Ta 3.75 Å and Ta–Ta 3.75 Å.", "Formation energy: −2.204 eV per atom, from white Sn (space group I4_1/amd; MS2 puts this form 43 meV per atom lower than grey Sn), bcc Ta (space group Im-3m) and O₂ molecules.", "Magnetism: no moments survive from a start with parallel spins.", "Band gap (MS2): 1.54 eV, indirect, from L to Γ. The least direct gap is 1.66 eV, at L."]}, "run_times": {"this_calculation": ["VASP, MS2 single point, 2 runs (22 atoms): 6.5 min (16 k-points, spin-polarised, light settings) and 7.8 min (4×4×4 k-mesh) on 4 vCPUs.", "The learned potential PET-OMat, finite-difference Hessian to precondition DFT's relaxation (22 atoms): 12 s on 4 vCPUs (Intel Xeon).", "VASP, MS2 relaxation (22 atoms, 16 k-points, 3 steps): 6.2 min on 16 vCPUs (Intel Xeon).", "VASP, MS2 single point with band energies (22 atoms, 3×3×3 k-mesh, bands at 34 k-points): 19 min on 4 vCPUs (AMD EPYC).", "Together these used 3.9 vCPU-hours."]}}